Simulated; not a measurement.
{"formula": "Sc4BiS2", "space_group": "Cmcm", "property": "orbital make-up of the electronic states", "method": {"name": "r²SCAN, with Löwdin's projections of the states", "program": "our DFT code", "known_error": "In our tests on 61 crystals, our DFT code and VASP agreed within 0.05 eV on a centre and 1 point on a share nine times in ten, but another choice of orbitals often changes a share by 10 to 60% of itself, and typically moves a centre by 0.1 eV, or by 0.3 for an early metal's d and 0.7 for a metal's p."}, "notes": ["Our DFT code projects the states on free atoms' orbitals, made orthogonal by Löwdin's method, and our own script averages over energy, so counts and shares are approximate.", "A shell's centre is the mean energy of the middle 80% of its filled states, over all its element's atoms, and its marks are the means around their 10% and 90% points. Its count includes its share of the bonds, so a formally empty shell has one too.", "Energies are from the Fermi level, and states are counted down to −17 eV. A shell may have gaps between its marks, so its centre is a mean and needn't be a level. Weight in a distant band can pull a mark far out, and the centre too.", "Densities of states are of both spins, and are converged to about 5%, except beside narrow peaks and in dips. Those at the Fermi level are averaged over about 0.1 eV, so beside a steep edge they take in its tail.", "The rest of the states lies in shells that aren't named, such as most elements' outer s, or in no orbital, as between the atoms. Most metals' empty p shells aren't projected on, so their neighbours' counts and shares take in part of that weight.", "The d shell of Sc is wide enough to take in part of the neighbours' states, so its weight in the filled states and at the Fermi level can be too high.", "These states are calculated without spin–orbit coupling, which would split Bi 6p."], "structure": {"cell": {"a": 3.846, "b": 12.199, "c": 12.442}, "sites": [["Sc", "4a", 0, 0, 0], ["Sc", "4c", 0, 0.425, 0.25], ["Sc", "8f", 0, 0.2599, 0.6144], ["Bi", "4c", 0, 0.1077, 0.25], ["S", "8f", 0, 0.3678, 0.0572]], "relaxed_in": "r²SCAN", "starting_structure": "a calculated one from the Alexandria database"}, "values": {"filled_shells": {"Sc 3d": {"electrons_per_atom": 2.0, "centre_eV": -2.35, "lower_mark_eV": -7.8, "upper_mark_eV": -0.3}, "Bi 6s": {"electrons_per_atom": 1.6, "centre_eV": -11.61, "lower_mark_eV": -12.0, "upper_mark_eV": -10.5}, "Bi 6p": {"electrons_per_atom": 4.0, "centre_eV": -3.12, "lower_mark_eV": -4.8, "upper_mark_eV": -1.9}, "S 3p": {"electrons_per_atom": 4.7, "centre_eV": -5.6, "lower_mark_eV": -6.5, "upper_mark_eV": -4.5}}, "states_at_the_fermi_level_per_eV_per_atom": 0.38, "mean_states_per_eV_per_atom_in_ranges_from_the_fermi_level": {"−1.5 to 0 eV": 0.51, "−0.3 to 0 eV": 0.51, "0 to 0.3 eV": 0.48, "0 to 1.5 eV": 0.78}, "shares_at_the_fermi_level_percent": {"Sc 3d": 88, "S 3p": 2, "Bi 6p": 2, "the rest": 8}, "states_at_the_fermi_level_per_eV_per_atom_of_its_element": {"Sc 3d": 0.58, "Bi 6s": 0.002, "Bi 6p": 0.041, "S 3p": 0.027}}, "ground_state": {"method": "r²SCAN", "program": "our DFT code", "energy_above_hull_meV_per_atom": 9, "magnetic_order": "none"}, "notes_on_the_results": {"notes": ["Within 1.5 eV of the Fermi level the density of states, per eV and atom and averaged over about 0.1 eV, is highest (1.22) at the upper end of that range. Within 1.5 eV of the Fermi level it is lowest (0.095) at the lower end of that range."]}, "run_times": {"this_property": ["Our DFT code, r²SCAN single point with density of states (14 atoms, 300 k-points, 1,944-point k-mesh for the density of states): 64 s on 16 vCPUs (AMD EPYC)."]}}